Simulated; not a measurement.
{"material": "amorphous Hf₉₅Al₅ oxynitride with 50% N", "nominal_atomic_percent": {"Al": 1.94, "Hf": 36.82, "N": 30.62, "O": 30.62}, "how_its_cells_were_made": "The learned potential PET-MAD-S 1.6 cooled 6 melts of about 98 atoms (starting temperature 4400 to 4500 K) at 98 to 300 K/ps, with its pressure corrected to DFT's, to 45% of their starting temperature, and then to 300 K in a few ps. VASP, in r²SCAN+rVV10 without spin, then relaxed each glass's atoms and volume at 0 K. Springs kept the hot anions from pairing. So fast a quench leaves more disorder than a real glass has, and the composition may really crystallise or unmix.", "cell": "Number 5 of 6. One cell's values scatter about the glass's.", "atoms_in_the_cell": {"Al": 2, "Hf": 36, "N": 30, "O": 30}, "structure": {"method": "A learned potential's quench, last relaxed in r²SCAN+rVV10 by our DFT code.", "cubic_cell_side_angstrom": 10.846, "positions_angstrom": {"Al": [[8.96, 9.91, 0.77], [3.44, 9.19, 6.59]], "Hf": [[9.85, 2.02, 10.72], [6.72, 6.65, 7.61], [0.77, 9.86, 8.88], [1.04, 2.17, 8.46], [9.29, 4.17, 8.14], [9.85, 1.61, 3.07], [4.59, 5.78, 1.47], [1.09, 7.51, 1.17], [9.93, 4.63, 1.76], [7.83, 7.25, 2.02], [2.74, 6.4, 4.49], [9.57, 7.49, 9.97], [0.59, 10.41, 5.2], [4.45, 2.24, 0.38], [1.62, 4.95, 10.3], [10.6, 6.83, 3.89], [6.74, 2.31, 5.5], [3.09, 0.77, 3.76], [1.29, 0.4, 1.26], [4.24, 3.65, 4.66], [8.03, 5.03, 5.03], [6.7, 9.55, 10.06], [6.44, 0.09, 3.06], [4.11, 4.47, 7.74], [3.86, 7.55, 9.5], [5.75, 7.7, 4.6], [9.29, 8.19, 6.45], [6.62, 9.96, 6.69], [0.51, 3.67, 5.1], [9.37, 1.23, 6.65], [6.99, 3.18, 2.33], [4.04, 8.8, 1.51], [7.33, 1.65, 9.12], [6.96, 4.99, 10.38], [2.12, 3.53, 2.2], [4.45, 1.38, 7.8]], "N": [[0.32, 2.63, 1.71], [9.75, 4.39, 3.78], [8.35, 3.4, 6.37], [10.48, 1.62, 5.02], [7.79, 5.27, 1.43], [0.07, 3.72, 9.74], [7.97, 8.29, 0.16], [4.79, 9.16, 10.58], [8.1, 3.39, 9.79], [10.72, 8.46, 5.13], [5.37, 1.39, 9.61], [0.95, 5.66, 5.04], [3.89, 7.91, 5.29], [3.16, 7.0, 0.69], [4.73, 10.3, 7.23], [0.51, 0.31, 7.35], [1.02, 0.18, 3.3], [6.45, 3.97, 4.13], [2.99, 1.55, 1.68], [3.63, 5.02, 3.16], [5.55, 7.38, 2.5], [1.06, 5.23, 1.43], [8.15, 0.26, 10.33], [2.32, 2.79, 4.25], [7.15, 1.04, 7.13], [2.98, 2.76, 8.47], [5.0, 2.92, 6.57], [0.77, 0.82, 10.05], [7.75, 1.52, 3.73], [9.94, 7.0, 1.78]], "O": [[6.21, 9.75, 4.69], [1.58, 7.5, 3.14], [8.36, 6.01, 9.17], [8.77, 2.78, 1.52], [10.54, 9.14, 10.81], [10.14, 8.47, 8.28], [4.4, 10.27, 2.82], [7.8, 9.74, 2.22], [5.92, 1.54, 1.63], [0.22, 3.56, 7.08], [5.47, 6.37, 10.43], [3.48, 5.04, 5.95], [2.11, 9.4, 1.05], [7.26, 8.07, 6.08], [6.23, 5.97, 5.75], [9.54, 1.94, 8.51], [2.98, 5.71, 8.94], [3.2, 3.95, 0.43], [4.94, 1.62, 4.27], [5.64, 3.91, 0.85], [0.61, 6.74, 10.07], [2.59, 10.42, 5.46], [8.92, 10.16, 6.24], [2.48, 8.88, 8.25], [7.22, 8.72, 8.35], [6.01, 4.86, 8.39], [9.96, 0.37, 1.42], [8.88, 6.06, 6.75], [8.37, 6.91, 4.03], [4.91, 7.35, 7.85]]}}, "density": {"method": "The volume that VASP's r²SCAN+rVV10 gave after the learned potential's quench.", "known_error": "It was 4% from the measured density (root mean square) in 45 oxide glasses and dense films.", "g_per_cm3": 9.61}, "thermal_conductivity": {"method": "Calculated by the harmonic theory of Allen and Feldman, in r²SCAN+rVV10 without spin, by our plane-wave PAW DFT code. That relaxed the cell's atoms again at its volume, to 0.003 eV/Å, and found its force constants by perturbation theory, at 500 eV and Γ. They were interpolated to 4×4×4 wavevectors, with the long-ranged forces of the Born charges. A mode's diffusivity sums its couplings to the others by the heat flux, and we gave that sum's delta function a Gaussian's standard deviation of 1.2 meV, which is four spacings of the lower half of the modes. The modes have Bose–Einstein statistics, and the structure is frozen at every temperature. Anharmonicity, the long free paths of sound waves, any electrons' heat and a film's interfaces are left out.", "known_error": "It usually reads low, and it failed its check on films. For about 55 bulk oxide glasses at room temperature, it gave a median 0.8 of the measured value, and 0.65 to 1.1 for eight in ten. About a quarter of those were measured as diffusivities, which we multiplied by our own heat capacities. For 19 oxide and nitride films the median was 0.8 too, but that range was 0.5 to 1.6, and it predicted the changes between one laboratory's films no better than assuming none. In–Zn and In–Ga–Zn oxides read 0.45 to 0.75, and no oxide of Hf or Zr could be checked. Other temperatures are nearly unchecked, and the cold values can be much lower still, as Si₃N₄'s was at 100 K.", "at_300_k_w_per_m_k": 0.783, "along_x_y_and_z_at_300_k_w_per_m_k": [0.805, 0.775, 0.768], "by_temperature_w_per_m_k": {"100 K": 0.399, "150 K": 0.534, "200 K": 0.642, "250 K": 0.723, "300 K": 0.783, "400 K": 0.86, "500 K": 0.903, "600 K": 0.93}}, "dielectric_response": {"method": "Perturbation theory in r²SCAN+rVV10 by our DFT code, on a shifted 2×2×2 mesh, with the ions' part from the harmonic modes at Γ. One soft mode can dominate that part in a cell.", "known_error": "These weren't themselves checked against measurements. In 356 oxide cells both constants were a median 2% above those of a method in VASP, whose static constant erred by about 25% against measured oxides. That one was 1.6 to 1.8 times too high for five of nine films with much La or Zr, and only 0.4 to 0.6 of the four highest measured constants, those of Nb₂O₅, SrTa₂O₆, LaLuO₃ and a bismuth borate.", "electronic_dielectric_constant": 5.84, "static_dielectric_constant": 23.2, "mean_born_charges_e": {"Al": 3.28, "Hf": 4.79, "N": -3.25, "O": -2.71}}, "notes_on_the_results": {"remarks": ["2 of the 6 melts showed Bragg peaks at first, and ended amorphous only when cooled again, faster."]}, "run_times": ["r²SCAN+rVV10 relaxation, perturbation theory with a field and Allen–Feldman sums in our DFT code (98 atoms): 967 s on 16 vCPUs (AMD EPYC)."]}